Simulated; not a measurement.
{"material": "AlN with Mg on 33.3% of the cation sites and V on 16.7% of the cation sites, stress-free", "wanted": "its permittivity, stiffness and piezoelectric constants", "series": ["AlN with 16 Mg on cation sites and 8 X on cation sites, in a cell of 48 formula units, stress-free: the element X changes", "AlN with 2n Mg on cation sites and n V on cation sites, in a cell of 48 formula units, stress-free: the number n changes", "AlN with 16 X on cation sites and 8 V on cation sites, in a cell of 48 formula units, stress-free: the element X changes"], "method": "Plane-wave PAW DFT in our DFT code, at 0 K, in a neutral periodic cell of 48 formula units, Al24Mg16V8N48, with a smooth cutoff centred at 570 eV (510 in HSE06). Structures were searched with the learned potential PET-MAD, and relaxed on the forces of r²SCAN+rVV10. The cations are in one fixed quasi-random arrangement. The cell's a and c are relaxed, and it keeps its hexagonal shape. Values in r²SCAN, PBEsol, LDA and HSE06 are each relaxed again in that functional, on its own lattice. Gaps are between the last filled and the first empty level on four k-points that include Γ, after a search for lower electronic states. Optical permittivities and Born charges are by perturbation theory, on k-points that our DFT code refines. The ions' harmonic response, the stiffness and the Berry phases are by finite differences on the k-point (¼, ¼, ¼), and in HSE06 on those four points.", "definitions": "Permittivities are relative and at fixed strain, stiffnesses are at fixed field, and piezoelectric constants are the proper ones. All are those of one domain, with no part from moving walls, hopping defects or a change of phase. Axis 3 is c, from a cation to the anion that it bonds along c, and the tensors are averaged about it. d33f = e33/C33 and e31f = e31 − e33·C13/C33 are a clamped film's, kt² = e33²/(e33² + ε₀·ε33·C33), and the sound speed is the longitudinal one at open circuit. The effective polar frequency is that at which one vibration with all the Born charges' strength would give the ions' part of the permittivity. The shifts are means along axis 3, for a field or a strain along it, and linearity is tested only there. Coordinations are Hoppe's effective ones.", "known_errors": ["Mean errors of r²SCAN+rVV10 against measurements at room temperature, with marks that were set beforehand: undoped wurtzites' stiffness, 5% on 15 values (mark 10%); undoped wurtzites' piezoelectric constants, 17% on 6 values (mark 20%); undoped wurtzites' static permittivity, 8% on 5 values (mark 15%); AlScN's stiffness, 5% on 14 values (mark 10%) and 8% on 6 changes with doping (mark 50%); AlScN's piezoelectric constants e, 10% on 11 values (mark 20%) and 22% on 2 changes with doping (mark 50%); AlScN's piezoelectric constants d, 13% on 7 values (mark 30%); d33 in wurtzite alloys other than AlScN, 57% on 4 values (mark 30%), which misses; their gain in d33, 37% on 6 changes with doping (mark 50%); AlN alloys' coupling, 36% on 7 values (mark 30%) and 65% on 2 changes with doping (mark 50%), which misses; AlN alloys' sound speed, 6% on 5 values (mark 7%) and 20% on 3 changes with doping (mark 50%); AlN alloys' static permittivity, 19% on 8 values (mark 20%); wurtzites' optical permittivity, 12% on 11 values (mark 10%) and 37% on 5 changes with doping (mark 50%), which misses.", "For AlN and its alloys alone, the sizes were off by these amounts: static permittivity −35 to +15% (9 values); constants e −13 to +24% (14 values); constants d −22 to +28% (9 values); coupling −4 to +94% (7 values); stiffness −16 to +14% (19 values); optical permittivity −6 to −3% (3 values).", "Most alloys' measured values are films' or resonators', and laboratories differ by up to about half, so that error may not all be the method's. Strained films, GaN's piezoelectric constants and hosts other than AlN, GaN and ZnO weren't checked against measurements.", "Against denser k-meshes, in three alloys, the semilocal permittivities, stiffnesses and e33 moved by 0.2% at most, and the shears' e by under 2%.", "In 8 polar cells VASP, along our DFT code's patterns of shifts, differed on average by 12.6% in the ions' part of ε33, 1.2% in e33 and 0.3% in C33.", "In 12 nitride alloys, the standard deviation between two or three quasi-random arrangements was 0 to 8% in e33, 1 to 12% in d33f and 0 to 5% in ε33."], "doubts": ["Some of these results are doubtful; see the notes after them."], "phases": {"wurtzite": {"static_permittivity_33": {"r²SCAN+rVV10": 13.63, "r²SCAN": 13.56, "PBEsol": 15.62, "LDA": 15.64, "HSE06": 13.23}, "static_permittivity_11": {"r²SCAN+rVV10": 11.0, "r²SCAN": 11.07, "PBEsol": 11.95, "LDA": 11.68, "HSE06": 10.73}, "optical_permittivity_33": {"r²SCAN+rVV10": 6.34, "r²SCAN": 6.3, "PBEsol": 7.11, "LDA": 7.11, "HSE06": 5.45}, "optical_permittivity_11": {"r²SCAN+rVV10": 5.84, "r²SCAN": 5.81, "PBEsol": 6.5, "LDA": 6.47, "HSE06": 5.17}, "e33_C_per_m2": {"r²SCAN+rVV10": 2.13, "r²SCAN": 1.98, "PBEsol": 2.5, "LDA": 2.78, "HSE06": 2.06}, "e31_C_per_m2": {"r²SCAN+rVV10": -0.51, "r²SCAN": -0.48, "PBEsol": -0.54, "LDA": -0.58, "HSE06": -0.45}, "e15_C_per_m2": {"r²SCAN+rVV10": -0.15, "r²SCAN": -0.14, "PBEsol": -0.18, "LDA": -0.2, "HSE06": -0.13}, "d33_pm_per_V": {"r²SCAN+rVV10": 17.3, "r²SCAN": 15.3, "PBEsol": 26.8, "LDA": 32.4, "HSE06": 16.4}, "d31_pm_per_V": {"r²SCAN+rVV10": -5.8, "r²SCAN": -5.1, "PBEsol": -8.8, "LDA": -10.5, "HSE06": -5.4}, "d15_pm_per_V": {"r²SCAN+rVV10": -1.8, "r²SCAN": -1.6, "PBEsol": -2.3, "LDA": -2.3, "HSE06": -1.5}, "d33f_pm_per_V": {"r²SCAN+rVV10": 10.81, "r²SCAN": 9.83, "PBEsol": 15.23, "LDA": 17.2, "HSE06": 10.57}, "e31f_C_per_m2": {"r²SCAN+rVV10": -1.7, "r²SCAN": -1.53, "PBEsol": -2.19, "LDA": -2.59, "HSE06": -1.58}, "thickness_coupling_kt2_percent": {"r²SCAN+rVV10": 16.0, "r²SCAN": 13.9, "PBEsol": 21.6, "LDA": 25.6, "HSE06": 15.7}, "C33_GPa": {"r²SCAN+rVV10": 197, "r²SCAN": 201, "PBEsol": 164, "LDA": 162, "HSE06": 195}, "C11_GPa": {"r²SCAN+rVV10": 289, "r²SCAN": 287, "PBEsol": 269, "LDA": 284, "HSE06": 288}, "C12_GPa": {"r²SCAN+rVV10": 126, "r²SCAN": 122, "PBEsol": 123, "LDA": 132, "HSE06": 123}, "C13_GPa": {"r²SCAN+rVV10": 110, "r²SCAN": 107, "PBEsol": 108, "LDA": 117, "HSE06": 107}, "C44_GPa": {"r²SCAN+rVV10": 87, "r²SCAN": 87, "PBEsol": 80, "LDA": 84, "HSE06": 88}, "sound_speed_along_c_km_per_s": {"r²SCAN+rVV10": 8.47, "r²SCAN": 8.49, "PBEsol": 8.02, "LDA": 8.06, "HSE06": 8.42}, "gap_eV": {"r²SCAN+rVV10": 0.68, "r²SCAN": 0.67, "PBEsol": 0.59, "LDA": 0.59, "HSE06": 1.7}, "lattice_constants_A": {"r²SCAN+rVV10": [3.212, 5.014], "r²SCAN": [3.216, 5.03], "PBEsol": [3.222, 5.006], "LDA": [3.197, 4.949], "HSE06": [3.211, 5.019]}, "what_explains_them_in_r²SCAN+rVV10": {"c_over_a": 1.561, "mean_u": 0.3876, "least_and_most_buckling_of_a_column_A": [0.37, 0.74], "volume_per_cation_site_A3": 22.4, "density_g_per_cm3": 3.268, "by_element": {"Al": {"coordination": 3.8, "bond_A": 1.891, "bader_charge_e": 2.49, "born_charge_11_33_e": [2.74, 2.83], "shift_against_N_pm_per_MV_per_cm": 0.34, "shift_against_N_pm_per_percent_of_strain": 1.35}, "V": {"coordination": 3.8, "bond_A": 1.819, "bader_charge_e": 1.99, "born_charge_11_33_e": [3.39, 3.64], "shift_against_N_pm_per_MV_per_cm": 0.21, "shift_against_N_pm_per_percent_of_strain": 1.31}, "Mg": {"coordination": 3.8, "bond_A": 2.035, "bader_charge_e": 1.69, "born_charge_11_33_e": [1.85, 2.14], "shift_against_N_pm_per_MV_per_cm": 0.3, "shift_against_N_pm_per_percent_of_strain": 1.19}, "N": {"coordination": 3.6, "bond_A": 1.907, "bader_charge_e": -2.14, "born_charge_11_33_e": [-2.55, -2.73]}}, "largest_shear_stress_that_the_held_shape_leaves_GPa": 0.3, "effective_polar_frequency_11_33_per_cm": [573, 506], "ions'_part_of_the_permittivity_33": {"linear": 7.29, "between fields of ±1 MV/cm": 7.27}, "with_the_ions_clamped": {"e33_C_per_m2": -0.53, "C33_GPa": 380}, "ions'_part_of_e33_C_per_m2": {"linear": 2.66, "between strains of ±0.5%": 2.66}}}}, "changes": {"from": "AlN, stress-free", "the wurtzite phase's static permittivity along c": {"r²SCAN+rVV10": 4.48, "r²SCAN": 4.39, "PBEsol": 5.83, "LDA": 6.11, "HSE06": 4.08, "methods_agree_on_the_sign": "yes"}, "the wurtzite phase's e33, in C/m²": {"r²SCAN+rVV10": 0.62, "r²SCAN": 0.52, "PBEsol": 0.91, "LDA": 1.14, "HSE06": 0.53, "methods_agree_on_the_sign": "yes"}, "the wurtzite phase's d33 with its plane clamped, in pm/V": {"r²SCAN+rVV10": 6.89, "r²SCAN": 6.02, "PBEsol": 10.75, "LDA": 12.77, "HSE06": 6.55, "methods_agree_on_the_sign": "yes"}, "the wurtzite phase's thickness coupling kt², in %": {"r²SCAN+rVV10": 9.2, "r²SCAN": 7.5, "PBEsol": 14.0, "LDA": 17.7, "HSE06": 8.6, "methods_agree_on_the_sign": "yes"}, "the wurtzite phase's C33, in GPa": {"r²SCAN+rVV10": -187, "r²SCAN": -183, "PBEsol": -190, "LDA": -209, "HSE06": -186, "methods_agree_on_the_sign": "yes"}}, "r²SCAN+rVV10_structure_of_the_wurtzite_phase": {"cell_A": [[9.637, 0.0, 0.0], [0.0, 11.128, 0.0], [0.0, 0.0, 10.027]], "fractional_positions": {"Al": "0.9912 0.0082 0.9960; 0.1587 0.2512 0.9921; 0.9938 0.9978 0.5008; 0.1704 0.2548 0.4992; 0.9971 0.1712 0.7533; 0.1607 0.4219 0.7572; 0.0023 0.6613 0.2493; 0.9989 0.4904 0.5028; 0.9836 0.6572 0.7523; 0.3362 0.1623 0.2581; 0.5071 0.4216 0.2483; 0.4982 0.2538 0.4954; 0.4987 0.9228 0.2588; 0.5079 0.9145 0.7574; 0.8285 0.2502 0.9880; 0.6675 0.9972 0.5033; 0.8346 0.2538 0.5019; 0.6685 0.1608 0.7532; 0.8301 0.4158 0.7525; 0.6688 0.5003 0.9946; 0.8316 0.9185 0.2498; 0.6734 0.4905 0.5044; 0.8343 0.7514 0.4998; 0.6723 0.6583 0.7538", "V": "0.0024 0.1627 0.2481; 0.1608 0.7520 0.4986; 0.1629 0.9240 0.7467; 0.3298 0.1689 0.7466; 0.3326 0.6702 0.2545; 0.3354 0.6675 0.7491; 0.6677 0.1647 0.2529; 0.6721 0.6663 0.2531", "Mg": "0.1616 0.4183 0.2515; 0.9966 0.5007 0.9988; 0.1604 0.7523 0.9892; 0.1731 0.9173 0.2497; 0.3384 0.0019 0.9980; 0.5054 0.2503 0.9964; 0.3392 0.0026 0.4928; 0.5017 0.4201 0.7666; 0.3264 0.5012 0.9980; 0.5085 0.7487 0.9901; 0.3337 0.4945 0.4955; 0.5078 0.7516 0.4968; 0.6665 0.0020 0.9959; 0.8377 0.4199 0.2498; 0.8367 0.7456 0.9971; 0.8283 0.9105 0.7616", "N": "0.9942 0.0091 0.1957; 0.1621 0.2298 0.1876; 0.0019 0.1621 0.4341; 0.1556 0.4099 0.4531; 0.0135 0.0094 0.6886; 0.1668 0.2483 0.6917; 0.9975 0.1690 0.9409; 0.1638 0.4040 0.9392; 0.9996 0.5106 0.1989; 0.1752 0.7390 0.1994; 0.0050 0.6697 0.4479; 0.1518 0.9057 0.4564; 0.9972 0.4957 0.6921; 0.1647 0.7564 0.6866; 0.0025 0.6659 0.9272; 0.1523 0.9315 0.9191; 0.3445 0.0062 0.2032; 0.5095 0.2456 0.2112; 0.3317 0.1805 0.4421; 0.5158 0.4123 0.4376; 0.3264 0.0025 0.7039; 0.4924 0.2362 0.6892; 0.3205 0.1749 0.9191; 0.5055 0.4231 0.9717; 0.3447 0.5167 0.2157; 0.5012 0.7501 0.2133; 0.3172 0.6783 0.4393; 0.5143 0.9217 0.4401; 0.3211 0.5130 0.7027; 0.4989 0.7446 0.7007; 0.3311 0.6714 0.9175; 0.5001 0.9171 0.9357; 0.6667 0.0092 0.2120; 0.8354 0.2336 0.1928; 0.6714 0.1671 0.4387; 0.8353 0.4118 0.4522; 0.6580 0.0035 0.6876; 0.8346 0.2453 0.6886; 0.6761 0.1705 0.9342; 0.8227 0.4084 0.9409; 0.6629 0.5164 0.1954; 0.8318 0.7506 0.2138; 0.6820 0.6552 0.4317; 0.8352 0.9178 0.4425; 0.6745 0.4999 0.6884; 0.8296 0.7396 0.6822; 0.6717 0.6545 0.9363; 0.8439 0.9204 0.9642"}}, "notes_on_the_results": {"doubts": ["In PBEsol and LDA the wurtzite phase's gap is under 0.6 eV, where a functional's error in the gap can weigh heavily on the responses.", "The methods disagree widely on the wurtzite phase's d33 with its plane clamped, in pm/V: from 9.83 to 17.2."]}, "run_times": ["one phase's search with PET-MAD, and its r²SCAN+rVV10 relaxations in our DFT code, 2 runs (96 atoms): 144 to 217 s each on 8 vCPUs (AMD EPYC, Intel Xeon).", "r²SCAN+rVV10 relaxations and responses to fields and strains, for 1 phase, in our DFT code (96 atoms): 728 s on 16 vCPUs (AMD EPYC).", "the phases relaxed again in r²SCAN, in our DFT code, with steps from PET-MAD (96 atoms): 65 s on 8 vCPUs (AMD EPYC).", "r²SCAN relaxations and responses to fields and strains, for 1 phase, in our DFT code (96 atoms): 492 s on 16 vCPUs (AMD EPYC).", "the phases relaxed again in PBEsol, in our DFT code, with steps from PET-MAD (96 atoms): 207 s on 8 vCPUs (Intel Xeon).", "PBEsol relaxations and responses to fields and strains, for 1 phase, in our DFT code (96 atoms): 374 s on 16 vCPUs (AMD EPYC).", "the phases relaxed again in LDA, in our DFT code, with steps from PET-MAD (96 atoms): 51 s on 8 vCPUs (Intel Xeon).", "LDA relaxations and responses to fields and strains, for 1 phase, in our DFT code (96 atoms): 299 s on 16 vCPUs (AMD EPYC).", "HSE06 relaxations and responses to fields and strains, for 1 phase, in our DFT code (96 atoms): 15,054 s on 16 vCPUs (Intel Xeon)."]}